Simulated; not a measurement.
{"formula": "ScNbFe4", "space_group": "F-43m", "property": "plasma frequency and Fermi velocity", "method": {"name": "r²SCAN", "program": "The DFT code and BoltzTraP2 26.3.1", "known_error": "In our tests on 28 metals, its plasma frequencies missed the measured ones by 13% in the median and were mostly too high, most of all in the magnets Fe and FeSn, at 1.7 and 2.6 times the measured."}, "notes": ["BoltzTraP2 interpolated the bands from 84 irreducible k-points. The sums over the Fermi surface are at 300 K, without spin–orbit coupling. The plasma frequency is Drude's, unscreened. All electrons are taken to have one mean free path λ, which isn't calculated. Correlations that make electrons heavier are left out.", "These are the figures of the magnetic order that is given, and can change much with that order.", "The remaining notes are on the crystal's structure and ground state.", "r²SCAN puts the magnetic metals Cr, Fe and Co too low in energy beside many of their compounds, so one that has been made can seem unstable, most of all where that element is among its competing phases.", "r²SCAN can give a metal moments that are too large, or that the real one lacks, and can choose the wrong order."], "structure": {"cell": {"a": 6.966}, "sites": [["Sc", "4a", 0, 0, 0], ["Nb", "4c", 0.25, 0.25, 0.25], ["Fe", "16e", 0.6251, 0.6251, 0.6251]], "relaxed_in": "r²SCAN", "starting_structure": "a calculated one from the Open Quantum Materials Database"}, "values": {"plasma_frequency_eV": 3.74, "rms_fermi_velocity_1e5_m_per_s": 3.2, "resistivity_times_mean_free_path_1e-16_ohm_m2": 11.8, "spin_polarisation_of_current_percent": 11}, "ground_state": {"method": "r²SCAN", "program": "dft", "energy_above_hull_meV_per_atom": 7, "magnetic_order": "ferrimagnetic"}, "notes_on_the_results": {"notes": ["The mean plasma frequency is 2.78 eV for the majority spin and 2.50 eV for the minority spin, which add in squares. In these sums the two spins have 0.45 and 0.29 states per eV and atom, with root-mean-square velocities of 3.05 and 3.43 × 10⁵ m/s. With one relaxation time, the current's spin polarisation is 11%, in favour of the majority spin."]}, "run_times": {"this_property": ["r²SCAN single point with band energies, 2 runs (6 atoms, 1,024 k-points, spin-polarised): 22 s (bands at 45 k-points) and 22 s (bands at 84 k-points) on 4 vCPUs (AMD EPYC).", "r²SCAN single point with band energies (6 atoms, 1,024 k-points, bands at 320 k-points, spin-polarised): 17 s on 16 vCPUs (AMD EPYC).", "BoltzTraP2, band interpolation and Boltzmann transport, 2 runs (6 atoms, 8 bands): 5 s (45 irreducible k-points) and 6 s (84 irreducible k-points) on 4 vCPUs (Intel Xeon).", "Together these used 8.2 vCPU-minutes."]}}